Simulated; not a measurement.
{"formula": "Mg3N2", "space_group": "Ia-3", "property": "point defect", "of": {"defect": "O on N's site", "site": ["N", "24d", 0.2808, 0, 0.25]}, "method": {"name": "r²SCAN supercell at one k-point, searched from several starting structures in PBEsol, relaxed in VASP, given its energies by single points in our DFT code, corrected for its size, and set against HSE06's band edges", "program": "VASP 6.6.1 for the supercells' structures, with our DFT code for their energies, our DFT code for the band edges and the permittivity, and pydefect 0.10.1 for the correction", "known_error": "Twenty donors' levels were 0.15 eV from measured ones on average, but the seven deeper than 0.1 eV were 0.4 off and the worst 1.4; formation energies were 0.5 eV off for Schottky and Frenkel pairs, nearly all in halides, and a like calculation of neutral oxygen vacancies was 0.8 eV off. All those tests but the oxygen vacancies' had VASP's energies for the supercells, and not our DFT code's. The cells weren't relaxed again in our DFT code, which would usually change the energies only slightly."}, "notes": ["Aligned by the mean electrostatic potential, HSE06's valence-band top lies 0.60 eV below r²SCAN's, and its conduction-band bottom 0.06 eV below r²SCAN's, whose gap is 2.21 eV with the supercell's settings. Unless it is said below, a deep level stays put while those edges move, so its depth changes by that edge's shift.", "The remaining notes are on the crystal's structure and ground state.", "The gap in r²SCAN is typically 20 to 30% too narrow, by our tests."], "caution": "Some of these results are doubtful; see the notes after them.", "values": {"host_band_gap_eV": 2.75, "stable_charges": [1, 0], "further_charges_may_be_stable": true, "transition_levels": [{"charges": "+1/0", "above_valence_band_eV": 2.72, "below_conduction_band_eV": 0.03, "kind": "shallow donor"}], "formation_energy_with_fermi_level_at_valence_band_top_eV": {"+1": -1.57, "0": 1.15}, "formation_energy_with_fermi_level_in_mid_gap_eV": -0.2, "growth_for_these_energies": {"favours_the_defect": "most", "chemical_potentials_from_elements_at_0_K_eV": {"O": -5.95, "N": -2.31}, "in_equilibrium_with": ["elemental Mg", "solid MgO from the Materials Project"]}}, "structure": {"cell": {"a": 9.932}, "sites": [["Mg", "48e", 0.0978, 0.139, 0.6323], ["N", "8a", 0, 0, 0], ["N", "24d", 0.2808, 0, 0.25]], "relaxed_in": "r²SCAN", "starting_structure": "a calculated one from the Materials Project"}, "ground_state": {"method": "r²SCAN", "program": "our DFT code", "energy_above_hull_meV_per_atom": 0, "magnetic_order": "none"}, "notes_on_the_results": {"notes": ["Charges from +1 to −1 were calculated, in a supercell of 80 atoms whose images lie 9.9 Å apart. There, at one mean-value k-point, away from Γ, VASP relaxed nine defect structures with PBEsol, and then, with r²SCAN, the best at each charge that the defect held. A relaxation stops, often at its first step in the second functional, once it is predicted to gain under 4 meV more in the first or 8 meV in the second, and that gain is counted. One that runs out of steps may have up to 50 meV left. The size correction (after Kumagai and Oba) uses a static permittivity of 9.7. Of two sites it is on the one that is lowest at a charge of +1, by 0.04 eV in PBEsol. Its other charges were started only there, and on another site its levels may differ.", "The formation energies and levels are from single points in our DFT code with r²SCAN, at the same k-point, on the structures that VASP relaxed: the perfect cell's and the defect's at a charge of +1. The elements' energies are our DFT code's too, as the chemical potentials are. The structures, the spins, the orbitals that decide which states count and the band masses are VASP's. So are r²SCAN's own gap and band edges above.", "The level (+1/0) is shallow: no deeper state of its electron was found by a search that began in PBEsol, and a hydrogen-like model with a calculated band mass of 0.22 free-electron masses binds it by roughly 0.032 eV.", "At a charge of +1, it has 6 Mg at 2.10 to 2.26 Å, where N had 6 Mg at 2.08 to 2.17 Å.", "At a charge of −1 each of the search's usual starting structures that settled in PBEsol left the extra electrons in its conduction band, which lies too low, or just below it, in an orbital that reaches far from the defect. In the perfect supercell, the best of nine other k-points puts the lowest empty level 1.16 eV higher than the usual one does. So four distorted starting structures were relaxed again at that k-point, whose total energies can't be set against the usual one's. None gave a settled structure with those electrons localised below the usual k-point's conduction band. A DX centre isn't ruled out.", "N₂ and O₂ are taken as no richer than at 1000 K and 1 bar, and all else is at 0 K. With the Fermi level less than 1.57 eV above the valence-band top its energy is below zero, so it would form until it had pushed the Fermi level back.", "Only the nearest neighbours are listed, so longer bonds may be left out. HSE06 often makes so wide a gap too narrow, by a few tenths of an eV or, in the widest, by over 2 eV, so levels may lie further from one edge or both than is given, and one just inside the true gap may be missed. The edges' error also passes into the formation energies of charged states, and of those with a shallow or localised carrier."]}, "run_times": {"this_property": ["Our DFT code, r²SCAN single point, 3 runs: from 6 s (40 atoms, 3×3×3 k-mesh) to 39 s (80 atoms, 1 k-point, charged cell) on 4 vCPUs (Intel Xeon), summing to 62 s.", "Our DFT code, HSE06 single point with band energies (40 atoms, 3×3×3 k-mesh, bands at 1 k-point): 51 s on 16 vCPUs (AMD EPYC).", "Our DFT code, r²SCAN single point with band energies (40 atoms, 32 k-points, bands at 4 k-points): 11 s on 4 vCPUs (Intel Xeon).", "Our DFT code, r²SCAN DFPT Γ-point phonons, permittivity and Born charges with their ground state (40 atoms, 32 k-points, 32-point k-mesh for the density and further k-points of its own for the field's response): 98 s on 16 vCPUs (AMD EPYC).", "pydefect, finite-size charge corrections, 8 runs: 2 to 3 s each on 4 vCPUs, summing to 18 s.", "Its runs, timed or not, include those on the perfect crystal, and any on an element, but not those behind its hull of competing phases."]}}